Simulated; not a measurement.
{"formula": "MgCd2S3", "space_group": "Imm2", "property": "large polarons", "method": {"name": "r²SCAN, by Fröhlich's model and Feynman's solution of it, from the band masses, the Born charges and the vibrations at Γ", "program": "dft", "known_error": "In our tests on six simple semiconductors and halides, the electrons' coupling lay within 20% of the value that follows from measurements in five (listed by Devreese, arXiv:cond-mat/0004497) and was half of it in CuCl (whose measured phonon we took from memory), and holes, edges of d or f bands and compounds of Pb, Bi or Po weren't tested."}, "notes": ["Masses are in electron masses, at the polar phonons' energy from each band edge, and α is the Fröhlich coupling. The model leaves out short-range forces, which can trap a carrier whatever its α.", "The remaining notes are on the crystal's structure and ground state.", "The gap in r²SCAN is typically 20 to 30% too narrow, by our tests."], "values": {"electron_frohlich_coupling": 0.725, "electron_polaron_binding_meV": 29, "electron_polaron_mass_m_e": 0.25, "hole_frohlich_coupling": 1.54, "hole_polaron_binding_meV": 62, "hole_polaron_mass_m_e": 1.2, "mean_longitudinal_polar_phonon_meV": 39}, "structure": {"cell": {"a": 4.107, "b": 12.308, "c": 5.796}, "sites": [["Mg", "2a", 0, 0, 0], ["Cd", "4d", 0, 0.3347, 0.0031], ["S", "2b", 0, 0.5, 0.2676], ["S", "4d", 0, 0.162, 0.2444]], "relaxed_in": "r²SCAN", "starting_structure": "a calculated one from the Alexandria database"}, "ground_state": {"method": "r²SCAN", "program": "dft", "energy_above_hull_meV_per_atom": 12, "magnetic_order": "none"}, "notes_on_the_results": {"notes": ["ε∞ is 4.79 and ε₀ is 7.96, and 1/ε∞ − 1/ε₀, as a mean over directions, is 0.0831. The longitudinal polar modes that screen most lie between 24 and 47 meV.", "Electrons, at Γ: the conductivity mass is 0.22, and α uses ⟨√m⟩² = 0.21. Summed over the polar modes, α is 0.72, and with a mean phonon of 39 meV the length √(ħ/2mω) is 21.4 Å. The polaron is bound by 28.5 meV, and its mass is 0.25.", "Holes, at Γ: the conductivity mass is 0.82, and α uses ⟨√m⟩² = 0.97. Summed over the polar modes, α is 1.54, and with a mean phonon of 39 meV the length √(ħ/2mω) is 10.0 Å. The polaron is bound by 61.5 meV, and its mass is 1.2. With the band's anisotropy, the coupling adds to the polaron's mass, to first order, as α = 2.17 would in a round band. By direction and band, the masses run from about 0.23 to 6.9 or more, so one mass stands for them only roughly.", "Each band within 0.12 eV of an edge is calculated out to 0.4 Å⁻¹ from it, and interpolated smoothly between the calculated directions. The conductivity mass is from the carriers' mean squared speed in those bands, by Boltzmann's weights. Their kT is set to two fifths of the phonons' energy, so that a parabolic band's current would be carried at that energy.", "For the coupling and the range of masses, a band is taken as a parabola in each direction, which understates α and the polaron's mass where it flattens further out. Where it doesn't reach the phonons' energy, the parabola is fitted where it comes nearest to that, and is rough. In the coupling, a split-off band counts by its Boltzmann factor at 300 K, or is left out if it's over 0.04 eV away and flat in some direction. A polaron's mass is the conductivity mass times the factor that Feynman's whole solution gives for the ellipsoid that best fits its band."]}, "run_times": {"this_property": ["r²SCAN DFPT Γ-point phonons, permittivity and Born charges with their ground state (6 atoms, 120 k-points, further k-points of its own for the field's response): 30 s on 16 vCPUs (AMD EPYC).", "r²SCAN single point with band energies, 2 runs (6 atoms, 64 k-points): 6 s (bands at 56 k-points) and 63 s (bands at 169 k-points) on 4 vCPUs.", "Together these used 13 vCPU-minutes."]}}